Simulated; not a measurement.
{"formula": "Mg2SnSiAs4", "space_group": "I-4", "property": "point defect", "of": {"defect": "Sn vacancy"}, "method": {"name": "HSE06 supercell at one k-point, with the atoms held where r²SCAN+rVV10 left them after a search in PBEsol, and corrected for its size", "program": "VASP 6.6.1, with our DFT code for the band gap and the permittivities, and pydefect 0.10.1 for the correction", "known_error": "This sort of defect wasn't checked systematically, but donors' levels deeper than 0.1 eV were 0.3 eV from measured ones on average, and anion vacancies' 0.5 eV; it binds localised holes less deeply than our study in r²SCAN, by up to 2 eV in the widest gaps."}, "notes": ["Charges from +2 to −4 were calculated, in a supercell of 48 atoms whose images lie 11.0 Å apart. There, at one mean-value k-point, away from Γ, VASP relaxed 42 defect structures with PBEsol, and then, with r²SCAN+rVV10, the best at each charge that the defect held. A relaxation stops, often at its first step in the second functional, once it is predicted to gain under 4 meV more in the first or 8 meV in the second, and that gain is counted. One that runs out of steps may have up to 50 meV left. The size correction (after Kumagai and Oba) uses a static permittivity of 11.3 to 11.8 by axis.", "The remaining notes are on the crystal's structure and ground state.", "The gap in r²SCAN+rVV10 is typically 20 to 30% too narrow, by our tests."], "caution": "Some of these results are doubtful; see the notes after them.", "values": {"host_band_gap_eV": 1.89, "stable_charges": [2, 1, 0, -3, -4], "further_charges_may_be_stable": true, "transition_levels": [{"charges": "+2/+1", "above_valence_band_eV": 0.6, "below_conduction_band_eV": 1.29}, {"charges": "+1/0", "above_valence_band_eV": 0.73, "below_conduction_band_eV": 1.16}, {"charges": "0/-3", "above_valence_band_eV": 1.63, "below_conduction_band_eV": 0.26}, {"charges": "-3/-4", "above_valence_band_eV": 1.88, "below_conduction_band_eV": 0.01}]}, "structure": {"cell": {"a": 5.979, "c": 11.294}, "sites": [["Mg", "2a", 0, 0, 0], ["Mg", "2c", 0, 0.5, 0.25], ["Sn", "2b", 0, 0, 0.5], ["Si", "2d", 0, 0.5, 0.75], ["As", "8g", 0.2297, 0.268, 0.8665]], "relaxed_in": "r²SCAN+rVV10", "starting_structure": "a calculated one from the Open Quantum Materials Database"}, "ground_state": {"method": "r²SCAN+rVV10", "program": "our DFT code", "energy_above_hull_meV_per_atom": 3, "magnetic_order": "none"}, "notes_on_the_results": {"notes": ["VASP then ran HSE06 on eight of the defect's structures and on the perfect cell, with the atoms held. Those are the states that were stable in r²SCAN or might become so, and the hybrid hasn't tested any other charge. The valence-band top is the perfect cell's highest level, moved by r²SCAN's step from its k-point to the true top, and the gap of 1.9 eV is HSE06's by our DFT code. These values leave out spin–orbit coupling, which narrows the ground state's gap by 0.06 eV.", "As the Fermi level rises through the gap, the defect's charge goes from +2 to +1, then 0, then −3, then −4. (+2/+1) lies 0.60 eV above the valence-band top and 1.29 eV below the conduction-band bottom. (+1/0) lies 0.73 eV above the valence-band top and 1.16 eV below the conduction-band bottom. (0/−3) lies 1.63 eV above the valence-band top and 0.26 eV below the conduction-band bottom. It takes more than one electron at once (negative U), and there the charge −1 lies 0.14 eV higher and −2 lies 0.13 eV higher. (−3/−4) lies 1.88 eV above the valence-band top and 0.01 eV below the conduction-band bottom.", "Counting from the valence-band top, the study from r²SCAN+rVV10's energies, in the same gap, has (+2/+1) at 0.49 eV; (+1/0) at 0.63 eV; (0/−3) unsettled at 1.45 eV. That study's energy at a charge of −3 isn't plain r²SCAN's, whose self-interaction tends to spread a carrier. The trapped hole's energy is taken from its orbital, as calculated in the same structure without that carrier.", "At a charge of −4, its 4 nearest As (at first 2.61 Å away) move about 0.35 Å inwards. At a charge of −3, with one unpaired electron and 69% of the atoms' spin on two As, its 4 nearest As (at first 2.61 Å away) move about 0.3 Å inwards. At a charge of 0, one As atom nearby moves 2.5 Å, into the empty site, and then has 3 As at 2.48 to 2.52 Å. At a charge of +1, with one unpaired electron and 48% of the atoms' spin on one Si, one As atom nearby moves 2.4 Å, into the empty site, and then has 3 As at 2.48 Å. At a charge of +2, one As atom nearby moves 2.4 Å, into the empty site, and then has 3 As at 2.48 Å.", "With self-interaction taken out, the study in r²SCAN traps a hole 1.91 eV from the valence-band top, at a charge of −3. Methods can differ by half an eV or more on such a carrier, even on one structure.", "At a charge of −2 or above, the vacancy's holes can bond the anions around it in many ways. So further starting structures brought those anions together, or moved one towards the empty site. The most promising new structures, if any, were also relaxed in r²SCAN+rVV10, and count where it finds them clearly lower. A still lower one isn't ruled out. That near the conduction-band bottom, and at so high a charge, (0/−3) and (−3/−4) may not lie in the gap at all, given the error of the correction for the cell's size.", "At a charge of 0, +1 and +2 it has in effect become As on Sn's site beside a vacancy of As. No barrier to that change was calculated, so a plain vacancy may persist, with other levels. Only the nearest neighbours are listed, so longer bonds may be left out.", "The study in r²SCAN has these doubts, which the hybrid hasn't tested. With the Fermi level at the conduction-band bottom, Mg on Sn's site and a distant vacancy of Mg together cost 2.2 eV less, so there this vacancy may turn into such a pair.", "The charge +1 is stable by only 0.07 eV, which is within this method's error, so it may not be stable at all."]}, "run_times": {"this_property": ["Our DFT code, r²SCAN single point, 2 runs (8 atoms): 8 s (4×4×4 k-mesh) and 13 s (200 k-points) on 4 vCPUs (AMD EPYC).", "Our DFT code, r²SCAN single point with band energies, 2 runs (8 atoms, 4×4×4 k-mesh): 10 s (bands at 18 k-points) and 19 s (bands at 62 k-points) on 4 vCPUs (AMD EPYC).", "Our DFT code, HSE06 single point with band energies (8 atoms, 4×4×4 k-mesh, bands at 3 k-points): 59 s on 16 vCPUs (AMD EPYC).", "Our DFT code, r²SCAN single point with band energies (8 atoms, 5×5×5 k-mesh, bands at 4 k-points): 9 s on 4 vCPUs (AMD EPYC).", "Our DFT code, r²SCAN DFPT Γ-point phonons, permittivity and Born charges with their ground state (8 atoms, 75 k-points, 7×7×7 k-mesh for the density and further k-points of its own for the field's response): 69 s on 16 vCPUs (AMD EPYC).", "pydefect, finite-size charge corrections, 56 runs: 2 to 3 s each on 4 vCPUs (AMD EPYC), summing to 2.1 min.", "Its runs, timed or not, include those on the perfect crystal, and the semilocal search for the defect's structures."]}}